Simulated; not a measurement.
{"formula": "Fe5Zn2Al", "space_group": "I4/mmm", "property": "magnetocrystalline anisotropy and orbital moments", "method": {"name": "r²SCAN with spin–orbit coupling, in the projected form, by second variation, summed by tetrahedra, without the spins' canting", "program": "dft", "known_error": "On 20 ferromagnetic metals in our tests, given their measured structures and orders, it had the measured easy direction for 16 and the anisotropy constant within a factor of two for 10, but another order can reverse its sign. r²SCAN has no unique form for spins that can tilt. On 60 random magnets with small cells, in the DFT code but with smearing, older PAW data and coarser k-meshes, the spin–orbit part in its multicollinear form, which we trust less, differed from the projected form's by a median of 21%, and had the other sign for 6."}, "notes": ["The anisotropy is for 0 K, and includes the dipolar energy. We haven't tested the orbital moments against measurements.", "An element's sites are numbered as they come in the structure.", "The remaining notes are on the crystal's structure and ground state.", "r²SCAN puts the magnetic metals Cr, Fe and Co too low in energy beside many of their compounds, so one that has been made can seem unstable, most of all where that element is among its competing phases.", "r²SCAN can give a metal moments that are too large, or that the real one lacks, and can choose the wrong order."], "structure": {"cell": {"a": 3.575, "c": 15.489}, "sites": [["Fe", "2a", 0, 0, 0], ["Fe", "8g", 0, 0.5, 0.1242], ["Zn", "4e", 0, 0, 0.2476], ["Al", "2b", 0, 0, 0.5]], "relaxed_in": "r²SCAN", "starting_structure": "a calculated one from the Alexandria database"}, "values": {"anisotropy_constant_MJ_per_m3": -1.05, "anisotropy_energy_meV_per_magnetic_atom": -0.13, "easy_plane_at_right_angles_to": "c", "direction_is_clear_of_the_k_point_error": true, "field_that_turns_it_out_of_the_plane_T": 1.8, "spin_magnetisation_T": 1.48, "orbital_moments_μB": {"spins along c": {"Fe1": 0.044, "Fe2": 0.049, "Zn": -0.002, "Al": -0.002}, "spins along a": {"Fe1": 0.067, "Fe2": 0.062, "Zn": -0.003, "Al": -0.002}}}, "ground_state": {"method": "r²SCAN", "program": "dft", "energy_above_hull_meV_per_atom": 25, "magnetic_order": "ferromagnetic"}, "notes_on_the_results": {"notes": ["Spin–orbit coupling is added to the collinear state by second variation. In r²SCAN the spin moments within atomic spheres are Fe1 2.68, Fe2 2.70, Zn −0.08, Al −0.15 μB.", "The spins lie in the plane at right angles to c. Along c they cost 0.130 meV per magnetic atom more, so K = −1.05 MJ/m³, to within about 0.03 from the k-points and how they are summed.", "In meV per magnetic atom, the energy along a less that along c is made of −0.100 from spin–orbit coupling in second variation with smearing, +0.003 from removing the smearing and −0.034 from the dipolar fields between the atoms (without a sample's shape). Half the change in each element's spin–orbit energy is Fe −0.111, Zn +0.011, Al +0.000. That splits what two elements cause together equally between them, and would add up to the first part if second order were exact.", "Orbital moments are means over a site's atoms, projected on orthogonalised (Löwdin) atomic orbitals, in second variation, and positive where parallel to the atom's spin.", "As a magnet it has no easy axis, and so no magnetic hardness.", "The dipolar part is summed over the spin density of the run without spin–orbit coupling. It leaves out each atom's field on itself, taking an atom to be all the points that lie nearest to it. With touching spheres as the atoms, it would be −0.033 meV per magnetic atom, in place of −0.034.", "In its projected form, r²SCAN sees the spin density only along the direction that is being tested, so a tilt of the spins away from that direction has no exchange field. Symmetry lets the spins cant when they lie along some of these directions. The projected form leaves out the energy of that canting, which can exceed the whole anisotropy, and reverse its sign.", "The finest k-mesh has 4,096 points. The directions' energies are summed on it by tetrahedra, which have no smearing but converge more slowly with the k-mesh. The density, the spin and orbital moments and the elements' shares have a Gaussian smearing of 0.1 eV. The PAW data and the cutoff, of 561 eV, are the defaults of the DFT code."]}, "run_times": {"this_property": ["r²SCAN single point (8 atoms, 512 k-points, spin-polarised): 17 s on 4 vCPUs (Intel Xeon).", "NumPy and SciPy, dipolar sum over the spin density: 3 s on 4 vCPUs (Intel Xeon).", "r²SCAN single point with force-theorem magnetic anisotropy, continued from the converged state, 2 runs (8 atoms, 512 k-points, spin-polarised): 51 s and 2.5 min (4,096-point k-mesh for the non-self-consistent bands) on 4 vCPUs (Intel Xeon).", "Together these used 15 vCPU-minutes."]}}